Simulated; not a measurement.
{"series": "Binding of C₂H₈N₂, to give M(III) with 1 × ethylenediamine, at a net charge of +3", "what_changes": "the element M", "about": "These values are gathered from the members' own records, and the series may have further members that aren't given here. A pair of members is compared in the methods that have both. The methods disagree on it if two put it in opposite orders, each by more than any stated margin, and it's otherwise too close to tell if one is within that margin. Signs are counted likewise. A percentage is null where the mean size is within the margin. Agreement between methods doesn't show that they're right.", "quantities": [{"quantity": "log₁₀ K of binding, with 12 outer waters", "methods_and_checks": ["Single points in def2-TZVPD and SMD water, with any CCSD(T) in a local approximation (DLPNO) and near its basis limit, on B3LYP-D4's structures and vibrations of the lowest forms that a learned potential proposed, at 25 °C. Any CCSD(T) has ωB97M-V's outer waters. All methods share their arrangements, which scatter by about 6 kJ/mol a solute, so small differences between members may be chance. Against 553 binding constants that were measured, or follow from measured constants, ωB97M-V's values with 12 outer waters were 2.5 powers of ten off on average (50% of their mean size), with a mean error of +1.8. The other methods' average misses were: PBE0-D3(BJ) 3.3, r²SCAN-D4 2.9, CCSD(T) 2.5 (on 131). Between like-charged cases that differ only in the ion or the ligand, the 2741 changes were off by 67% of their measured mean size, and 92% of the 1754 of a power of ten or more had the right sign. Within one oxidation state, the 2708 changes were off by 67% of their measured mean size, and 92% of the 1736 of a power of ten or more had the right sign. The check of ωB97M-V, whose marks were 2 powers of ten, 50% and 85%, was missed."], "members": [{"member": "Cr", "note": "[Cr(H₂O)₆]³⁺ + C₂H₈N₂ ⇌ [Cr(C₂H₈N₂)(H₂O)₄]³⁺ + 2 H₂O. Its record lists a doubt.", "ωB97M-V": 11.1, "PBE0-D3(BJ)": 12.3, "r²SCAN-D4": 10.1}, {"member": "Fe", "note": "[Fe(H₂O)₆]³⁺ + C₂H₈N₂ ⇌ [Fe(C₂H₉N₂)(OH)(H₂O)₄]³⁺ + H₂O. Its record lists a doubt.", "ωB97M-V": 9.6, "PBE0-D3(BJ)": 10.7, "r²SCAN-D4": 10.0}, {"member": "Co", "note": "[Co(H₂O)₆]³⁺ + C₂H₈N₂ ⇌ [Co(C₂H₈N₂)(H₂O)₄]³⁺ + 2 H₂O. Its record lists a doubt.", "ωB97M-V": 21.7, "PBE0-D3(BJ)": 23.4, "r²SCAN-D4": 21.8, "CCSD(T)": 25.3}, {"member": "Ga", "note": "[Ga(H₂O)₆]³⁺ + C₂H₈N₂ ⇌ [Ga(C₂H₈N₂)(H₂O)₄]³⁺ + 2 H₂O. Its record lists a doubt.", "ωB97M-V": 13.1, "PBE0-D3(BJ)": 14.3, "r²SCAN-D4": 12.3, "CCSD(T)": 14.7}, {"member": "Ru", "note": "[Ru(H₂O)₆]³⁺ + C₂H₈N₂ ⇌ [Ru(C₂H₈N₂)(H₂O)₄]³⁺ + 2 H₂O. Its record lists a doubt.", "ωB97M-V": 21.8, "PBE0-D3(BJ)": 22.6, "r²SCAN-D4": 21.4}, {"member": "Rh", "note": "[Rh(H₂O)₆]³⁺ + C₂H₈N₂ ⇌ [Rh(C₂H₈N₂)(H₂O)₄]³⁺ + 2 H₂O. Its record lists a doubt.", "ωB97M-V": 26.3, "PBE0-D3(BJ)": 28.7, "r²SCAN-D4": 26.4, "CCSD(T)": 29.9}, {"member": "In", "note": "[In(H₂O)₆]³⁺ + C₂H₈N₂ ⇌ [In(C₂H₈N₂)(H₂O)₄]³⁺ + 2 H₂O. Its record lists a doubt.", "ωB97M-V": 12.8, "PBE0-D3(BJ)": 13.5, "r²SCAN-D4": 11.6, "CCSD(T)": 13.8}, {"member": "Ir", "note": "[Ir(H₂O)₆]³⁺ + C₂H₈N₂ ⇌ [Ir(C₂H₈N₂)(H₂O)₄]³⁺ + 2 H₂O. Its record lists a doubt.", "ωB97M-V": 27.5, "PBE0-D3(BJ)": 28.7, "r²SCAN-D4": 26.8, "CCSD(T)": 30.8}, {"member": "Au", "note": "[Au(H₂O)₄]³⁺ + C₂H₈N₂ ⇌ [Au(C₂H₈N₂)(H₂O)₂]³⁺ + 2 H₂O. Its record lists a doubt.", "ωB97M-V": 31.8, "PBE0-D3(BJ)": 30.8, "r²SCAN-D4": 28.1, "CCSD(T)": 36.0}, {"member": "Bi", "note": "[Bi(H₂O)₈]³⁺ + C₂H₈N₂ ⇌ [Bi(C₂H₈N₂)(H₂O)₅]³⁺ + 3 H₂O. Its record lists a doubt.", "ωB97M-V": 10.5, "PBE0-D3(BJ)": 13.0, "r²SCAN-D4": 9.6, "CCSD(T)": 12.8}], "agreement": {"margin": 0.5, "all methods": {"on_each_member's_sign": {"agree": 10, "disagree": 0}, "on_each_pair's_order": {"agree": 38, "disagree": 1, "too_close_to_tell": 6}}, "PBE0-D3(BJ) against ωB97M-V": {"on_each_member's_sign": {"agree": 10, "disagree": 0}, "on_each_pair's_order": {"agree": 40, "disagree": 1, "too_close_to_tell": 4}, "mean_difference": 1.18, "mean_absolute_difference_as_percent_of_the_mean_size": 7.4, "mean_absolute_difference_in_changes_between_members_as_percent_of_their_mean_size": 11.2}, "r²SCAN-D4 against ωB97M-V": {"on_each_member's_sign": {"agree": 10, "disagree": 0}, "on_each_pair's_order": {"agree": 39, "disagree": 0, "too_close_to_tell": 6}, "mean_difference": -0.81, "mean_absolute_difference_as_percent_of_the_mean_size": 5.0, "mean_absolute_difference_in_changes_between_members_as_percent_of_their_mean_size": 12.3}, "CCSD(T) against ωB97M-V": {"on_each_member's_sign": {"agree": 7, "disagree": 0}, "on_each_pair's_order": {"agree": 20, "disagree": 0, "too_close_to_tell": 1}, "mean_difference": 2.8, "mean_absolute_difference_as_percent_of_the_mean_size": 13.6, "mean_absolute_difference_in_changes_between_members_as_percent_of_their_mean_size": 14.0}}}, {"quantity": "log₁₀ K of binding, with no outer waters", "methods_and_checks": ["Single points in def2-TZVPD and SMD water, with any CCSD(T) in a local approximation (DLPNO) and near its basis limit, on B3LYP-D4's structures and vibrations of the lowest forms that a learned potential proposed, at 25 °C. Each species' form was chosen by ωB97M-V, allowing for outer waters, and so needn't be its lowest without them, or in another method. Against 553 binding constants that were measured, or follow from measured constants, ωB97M-V's values with no outer waters were 9.3 powers of ten off on average (185% of their mean size), with a mean error of +9.3. The other methods' average misses were: PBE0-D3(BJ) 10.0, r²SCAN-D4 10.1, LC-ωPBE-D3(BJ) 10.4, CCSD(T) 9.1 (on 188). Between like-charged cases that differ only in the ion or the ligand, the 2741 changes were off by 121% of their measured mean size, and 93% of the 1754 of a power of ten or more had the right sign. Within one oxidation state, the 2708 changes were off by 120% of their measured mean size, and 93% of the 1736 of a power of ten or more had the right sign. The check of ωB97M-V, whose marks were 2 powers of ten, 50% and 85%, was missed."], "members": [{"member": "Cr", "note": "[Cr(H₂O)₆]³⁺ + C₂H₈N₂ ⇌ [Cr(C₂H₈N₂)(H₂O)₄]³⁺ + 2 H₂O. Its record lists a doubt.", "ωB97M-V": 18.0, "PBE0-D3(BJ)": 19.9, "r²SCAN-D4": 18.4, "LC-ωPBE-D3(BJ)": 21.2}, {"member": "Fe", "note": "[Fe(H₂O)₆]³⁺ + C₂H₈N₂ ⇌ [Fe(C₂H₉N₂)(OH)(H₂O)₄]³⁺ + H₂O. Its record lists a doubt.", "ωB97M-V": 18.9, "PBE0-D3(BJ)": 20.8, "r²SCAN-D4": 20.9, "LC-ωPBE-D3(BJ)": 21.5}, {"member": "Co", "note": "[Co(H₂O)₆]³⁺ + C₂H₈N₂ ⇌ [Co(C₂H₈N₂)(H₂O)₄]³⁺ + 2 H₂O. Its record lists a doubt.", "ωB97M-V": 28.6, "PBE0-D3(BJ)": 30.4, "r²SCAN-D4": 29.3, "LC-ωPBE-D3(BJ)": 32.6, "CCSD(T)": 32.2}, {"member": "Ga", "note": "[Ga(H₂O)₆]³⁺ + C₂H₈N₂ ⇌ [Ga(C₂H₈N₂)(H₂O)₄]³⁺ + 2 H₂O. Its record lists a doubt.", "ωB97M-V": 17.9, "PBE0-D3(BJ)": 19.4, "r²SCAN-D4": 17.8, "LC-ωPBE-D3(BJ)": 20.5, "CCSD(T)": 19.5}, {"member": "Ru", "note": "[Ru(H₂O)₆]³⁺ + C₂H₈N₂ ⇌ [Ru(C₂H₈N₂)(H₂O)₄]³⁺ + 2 H₂O. Its record lists a doubt.", "ωB97M-V": 28.7, "PBE0-D3(BJ)": 30.8, "r²SCAN-D4": 29.5, "LC-ωPBE-D3(BJ)": 31.1}, {"member": "Rh", "note": "[Rh(H₂O)₆]³⁺ + C₂H₈N₂ ⇌ [Rh(C₂H₈N₂)(H₂O)₄]³⁺ + 2 H₂O. Its record lists a doubt.", "ωB97M-V": 32.8, "PBE0-D3(BJ)": 35.1, "r²SCAN-D4": 33.8, "LC-ωPBE-D3(BJ)": 35.6, "CCSD(T)": 36.5}, {"member": "In", "note": "[In(H₂O)₆]³⁺ + C₂H₈N₂ ⇌ [In(C₂H₈N₂)(H₂O)₄]³⁺ + 2 H₂O. Its record lists a doubt.", "ωB97M-V": 16.7, "PBE0-D3(BJ)": 18.3, "r²SCAN-D4": 16.8, "LC-ωPBE-D3(BJ)": 18.9, "CCSD(T)": 17.7}, {"member": "Ir", "note": "[Ir(H₂O)₆]³⁺ + C₂H₈N₂ ⇌ [Ir(C₂H₈N₂)(H₂O)₄]³⁺ + 2 H₂O. Its record lists a doubt.", "ωB97M-V": 34.3, "PBE0-D3(BJ)": 36.7, "r²SCAN-D4": 35.6, "LC-ωPBE-D3(BJ)": 36.9, "CCSD(T)": 37.6}, {"member": "Au", "note": "[Au(H₂O)₄]³⁺ + C₂H₈N₂ ⇌ [Au(C₂H₈N₂)(H₂O)₂]³⁺ + 2 H₂O. Its record lists a doubt.", "ωB97M-V": 47.8, "PBE0-D3(BJ)": 50.0, "r²SCAN-D4": 48.4, "LC-ωPBE-D3(BJ)": 50.0, "CCSD(T)": 52.0}, {"member": "Bi", "note": "[Bi(H₂O)₈]³⁺ + C₂H₈N₂ ⇌ [Bi(C₂H₈N₂)(H₂O)₅]³⁺ + 3 H₂O. Its record lists a doubt.", "ωB97M-V": 13.6, "PBE0-D3(BJ)": 15.4, "r²SCAN-D4": 13.1, "LC-ωPBE-D3(BJ)": 16.5, "CCSD(T)": 15.9}], "agreement": {"margin": 0.5, "all methods": {"on_each_member's_sign": {"agree": 10, "disagree": 0}, "on_each_pair's_order": {"agree": 42, "disagree": 0, "too_close_to_tell": 3}}, "PBE0-D3(BJ) against ωB97M-V": {"on_each_member's_sign": {"agree": 10, "disagree": 0}, "on_each_pair's_order": {"agree": 43, "disagree": 0, "too_close_to_tell": 2}, "mean_difference": 1.95, "mean_absolute_difference_as_percent_of_the_mean_size": 7.6, "mean_absolute_difference_in_changes_between_members_as_percent_of_their_mean_size": 2.9}, "r²SCAN-D4 against ωB97M-V": {"on_each_member's_sign": {"agree": 10, "disagree": 0}, "on_each_pair's_order": {"agree": 43, "disagree": 0, "too_close_to_tell": 2}, "mean_difference": 0.63, "mean_absolute_difference_as_percent_of_the_mean_size": 2.9, "mean_absolute_difference_in_changes_between_members_as_percent_of_their_mean_size": 7.0}, "LC-ωPBE-D3(BJ) against ωB97M-V": {"on_each_member's_sign": {"agree": 10, "disagree": 0}, "on_each_pair's_order": {"agree": 42, "disagree": 0, "too_close_to_tell": 3}, "mean_difference": 2.75, "mean_absolute_difference_as_percent_of_the_mean_size": 10.7, "mean_absolute_difference_in_changes_between_members_as_percent_of_their_mean_size": 4.8}, "CCSD(T) against ωB97M-V": {"on_each_member's_sign": {"agree": 7, "disagree": 0}, "on_each_pair's_order": {"agree": 21, "disagree": 0}, "mean_difference": 2.81, "mean_absolute_difference_as_percent_of_the_mean_size": 10.3, "mean_absolute_difference_in_changes_between_members_as_percent_of_their_mean_size": 9.9}}}, {"quantity": "the product's shortest bond from the centre to that ligand, in Å", "methods_and_checks": ["B3LYP-D4 in C-PCM water, with no outer waters. Each species' form was chosen by ωB97M-V, allowing for outer waters, and so needn't be its lowest without them, or in another method."], "members": [{"member": "Cr", "note": "In [Cr(C₂H₈N₂)(H₂O)₄]³⁺.", "B3LYP-D4": 2.053}, {"member": "Fe", "note": "In [Fe(C₂H₉N₂)(OH)(H₂O)₄]³⁺.", "B3LYP-D4": 2.143}, {"member": "Co", "note": "In [Co(C₂H₈N₂)(H₂O)₄]³⁺.", "B3LYP-D4": 1.927}, {"member": "Ga", "note": "In [Ga(C₂H₈N₂)(H₂O)₄]³⁺.", "B3LYP-D4": 2.037}, {"member": "Ru", "note": "In [Ru(C₂H₈N₂)(H₂O)₄]³⁺.", "B3LYP-D4": 2.069}, {"member": "Rh", "note": "In [Rh(C₂H₈N₂)(H₂O)₄]³⁺.", "B3LYP-D4": 2.031}, {"member": "In", "note": "In [In(C₂H₈N₂)(H₂O)₄]³⁺.", "B3LYP-D4": 2.238}, {"member": "Ir", "note": "In [Ir(C₂H₈N₂)(H₂O)₄]³⁺.", "B3LYP-D4": 2.054}, {"member": "Au", "note": "In [Au(C₂H₈N₂)(H₂O)₂]³⁺.", "B3LYP-D4": 2.023}, {"member": "Bi", "note": "In [Bi(C₂H₈N₂)(H₂O)₅]³⁺.", "B3LYP-D4": 2.394}]}]}